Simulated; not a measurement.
{"formula": "CsTl2Mn3Cl9", "space_group": "R-3m", "property": "magnetic ground state among collinear orders", "method": {"name": "r²SCAN+U+rVV10 (U = 1.7 eV on Mn)", "program": "dft", "known_error": "On oxides and halides with a U in our tests, it told rightly whether a magnet has a net moment or is an antiferromagnet in 158 of 184, missed measured ordered moments by 0.3 μB on average, and gave an order to 10 of 11 that really have none. Its competing phases and elements may have used any of our builds. Put on one zero, their energies agreed within 0.13 meV per atom in nine of ten, but about one magnetic run in fifty ended in another state."}, "notes": ["The moments are spins alone, and a site's is that within a sphere whose radius is about 0.4 of its atom's shortest bond.", "A label such as Mn1 counts that element's sites, in the structure's order.", "The values with spin–orbit coupling rest on a further run, with no atom moved and the spins started along c. All the others leave it out.", "In our tests on five chlorides and bromides, the gap in r²SCAN with a U was up to 1.5 eV too narrow.", "With spin–orbit coupling a gap in r²SCAN+U+rVV10 is usually too narrow, so it needn't be nearer the real one than the gap without."], "caution": "Some of these results are doubtful; see the notes after them.", "values": {"magnetic_order": "antiferromagnetic", "kind_of_order_is_decided_in_this_method": true, "net_moment_μB_per_formula_unit": 0.0, "site_moments_μB": {"Mn1": [4.45, -4.45], "Mn2": [4.43, -4.43]}, "with_spin_orbit": {"sizes_of_spin_moments_μB": {"Mn": 4.43}}, "without_it_on_the_same_k_points": {"sizes_of_spin_moments_μB": {"Mn": 4.44}}, "list_of_orders": [{"order": "the ground state's order (spins opposed in all of the Mn1–Mn2 pairs at 3.10 Å and all of the Mn2–Mn2 pairs at 4.97 Å)", "energy_meV_per_magnetic_atom": -35}, {"order": "spins opposed in all of the Mn1–Mn2 pairs at 3.10 Å and 2/3 of the Mn2–Mn2 pairs at 4.97 Å", "energy_meV_per_magnetic_atom": -30}, {"order": "spins opposed in half of the Mn1–Mn2 pairs at 3.10 Å and all of the Mn2–Mn2 pairs at 4.97 Å", "energy_meV_per_magnetic_atom": -26}, {"order": "parallel spins", "energy_meV_per_magnetic_atom": 0}]}, "structure": {"cell": {"a": 7.066, "c": 26.971}, "sites": [["Cs", "3a", 0, 0, 0], ["Tl", "6c", 0, 0, 0.2206], ["Mn", "3b", 0, 0, 0.5], ["Mn", "6c", 0, 0, 0.386], ["Cl", "9e", 0.5, 0, 0], ["Cl", "18h", 0.1642, 0.8358, 0.5561]], "relaxed_in": "r²SCAN+U+rVV10 (U = 1.7 eV on Mn)", "starting_structure": "a calculated one, made by putting other elements into a structure from the Materials Project or the Crystallography Open Database and relaxing it with the learned potential PET-OMat"}, "ground_state": {"method": "r²SCAN+U+rVV10", "program": "dft", "energy_above_hull_meV_per_atom": 20}, "notes_on_the_results": {"notes": ["By their coarse meshes of k-points, the list's energies can be several meV off.", "Spins are opposed in all of the Mn1–Mn2 pairs at 3.07 Å. The spins form alternating (001) layers, 2.8 to 3.1 Å apart. The pairs that Cl bridges at over 140° are Mn–Cl–Mn at 4.97 Å (180°), all opposed.", "This is the lowest state found from 11 collinear starts. The list's distances and energies, per Mn, are from rougher runs with fewer k-points, on the structure relaxed from parallel spins. With the two compared states relaxed and with the full k-points, this state lies 36 meV per Mn below parallel spins. The list leaves out further states, from −25 up.", "The ground state's band edges weren't searched for again with spin–orbit coupling, so its gap with that may be too wide."]}}